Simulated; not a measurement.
{"formula": "CdO", "space_group": "I4/m", "property": "effective masses", "method": {"name": "r²SCAN without spin–orbit coupling or phonons, as the bare bands' conductivity masses, averaged over each edge's carriers at 300 K", "program": "The DFT code and BoltzTraP2 26.3.1"}, "notes": ["A carrier's mass is the harmonic mean over directions.", "The distance to the next band is the least at one k-point, among the states within 0.1 eV of the edge.", "Coordinates of k are in the reciprocal axes of the conventional cell.", "The remaining notes are on the crystal's structure and ground state.", "The gap of an oxide of Zn, Cd, In or tetravalent Sn in r²SCAN is often half the real one."], "caution": "Some of these results are doubtful; see the notes after them.", "structure": {"cell": {"a": 9.066, "c": 3.76}, "sites": [["Cd", "8h", 0.1108, 0.289, 0], ["O", "8h", 0.1231, 0.7078, 0]], "relaxed_in": "r²SCAN", "starting_structure": "a calculated one from the Alexandria database"}, "values": {"electron_mass_mₑ": 0.19, "electron_masses_by_direction_mₑ": {"in the ab plane": 0.2, "along c": 0.17}, "electron_density_of_states_mass_mₑ": 0.18, "effective_density_of_conduction_states_at_300_K_per_cm3": 1.8e+18, "conduction_bottom_at": "Γ", "distance_to_the_next_conduction_band_eV": 4.31, "hole_mass_mₑ": 1.7, "hole_masses_by_direction_mₑ": {"in the ab plane": 2.1, "along c": 1.3}, "hole_density_of_states_mass_mₑ": 3.2, "effective_density_of_valence_states_at_300_K_per_cm3": 1.4e+20, "valence_top_at": "zone-boundary point k = (1, 0, 0)", "distance_to_the_next_valence_band_eV": 0.11}, "measured": ["Measured on CdO (Fm-3m): electron mass 0.14 m_e.", "Measured on CdO (Fm-3m): electron mass 0.2 m_e (300 K).", "Measured on CdO (Fm-3m): electron mass 0.3 m_e."], "ground_state": {"method": "r²SCAN", "program": "dft", "energy_above_hull_meV_per_atom": 171, "magnetic_order": "none"}, "notes_on_the_results": {"notes": ["The gap of these bands, 0.62 eV, is well under HSE06's with spin–orbit coupling, 1.58, so a light band's mass is probably too light.", "The remaining notes are on the crystal's structure and ground state.", "The crystal lies 171 meV per atom above another structure of this formula, a measured one (COD 9006671) in space group Fm-3m."], "on_the_method": {"known_error": "These bands' gap is far from HSE06's, which our tests don't cover, and a light band's mass can then be off by a factor of two or more."}}, "run_times": {"this_property": ["r²SCAN single point with band energies, 2 runs (8 atoms, 160 k-points): 18 s (bands at 56 k-points) and 22 s (bands at 86 k-points) on 4 vCPUs (Intel Xeon).", "r²SCAN single point with band energies, 4 runs (8 atoms, 160 k-points): from 4 s (bands at 210 k-points) to 10 s (bands at 320 k-points) on 16 vCPUs, summing to 29 s.", "BoltzTraP2, band interpolation and Boltzmann transport (8 atoms, 5 bands, 589 irreducible k-points): 26 s on 4 vCPUs (Intel Xeon).", "Together these used 12 vCPU-minutes."]}}